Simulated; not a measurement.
{"formula": "YbNi2Ge2", "space_group": "I4/mmm", "property": "surface energy and work function", "of": {"face": "(0 0 1)", "termination": "half a plane of Yb, with Ge at 1.28 Å beneath it as cut"}, "method": {"name": "r²SCAN on a slab", "program": "dft", "known_error": "In our r²SCAN tests, work functions were 0.2 eV too low on average and up to 0.7 (37 faces of 16 crystals), and five elements' mean surface energies within 21% of measurement; compounds' are untested."}, "notes": ["The slab has no spin, so any moment that Ni would take up at the face is left out.", "The surface stress is rough: in our test on one face of a metal, it went from 0.8 to 1.9 N/m with the mesh and the thickness.", "The cut leaves half of one plane on each side, and a face that ends in a whole plane can have very different values.", "The cut breaks 24.8 Yb–Ge (3.11 Å), 24.8 Yb–Ni (3.18 Å) and 6.2 Ge–Ge (2.55 Å) bonds per nm², for the two new faces together.", "The slab is bare and stoichiometric. A learned potential (PET-OMat) chose its cut and starting positions, from which r²SCAN relaxed it. A reconstruction may have been missed, and no other thickness was tried.", "The values leave out spin–orbit coupling.", "The remaining notes are on the crystal's structure and ground state.", "r²SCAN binds trivalent Yb too weakly, by about 0.6 eV for each Yb atom beyond its usual error, and divalent YbCl₂ by 0.4, in our tests against measurement. It also puts Yb's filled 4f levels too high, which narrows the gap of a compound of divalent Yb or closes it."], "caution": "The crystal's structure or ground state is in some doubt; see the notes after the results.", "structure": {"cell": {"a": 4.012, "c": 9.882}, "sites": [["Yb", "2a", 0, 0, 0], ["Ni", "4d", 0, 0.5, 0.25], ["Ge", "4e", 0, 0, 0.3709]], "relaxed_in": "r²SCAN", "starting_structure": "a calculated one from the Materials Project", "slab": {"atoms": 30, "thickness_A": 14.8, "surface_cell": {"a": 5.67, "b": 5.67, "gamma": 90.0}}}, "values": {"surface_energy_J_per_m2": 1.42, "work_function_eV": 2.39, "tensile_surface_stress_averaged_over_directions_N_per_m": 0.6, "outer_atoms_move_out_from_slab_middle_A": {"Yb": -0.38}}, "ground_state": {"method": "r²SCAN", "program": "dft", "energy_above_hull_meV_per_atom": 0, "magnetic_order": "none"}, "notes_on_the_results": {"notes": ["Another cut of this face gives 1.38 J/m², as the mean of its two sides.", "The remaining notes are on the crystal's structure and ground state.", "Spin–orbit coupling takes the ground state's density of states at the Fermi level from 0.87 to 1.34 per eV per atom. So large a change may come from a sharp peak, and is then unreliable."]}, "run_times": {"this_property": ["The learned potential PET-OMat, first guess at the structure, which DFT may not use (5 atoms): 13 s on 4 vCPUs (AMD EPYC).", "The learned potential PET-OMat, screening and relaxations of candidate slabs, 3 runs (at most 112 atoms): from 35 s (1 face) to 3.0 min (13 faces) on 16 vCPUs (AMD EPYC), summing to 4.3 min.", "r²SCAN relaxation in a fixed cell, 5 runs (cell with vacuum, 5 steps): from 30 s (15 atoms, 81 k-points) to 1.8 min (30 atoms, 45 k-points) on 16 vCPUs, summing to 4.8 min.", "r²SCAN single point, 6 runs: from 43 s (10 atoms, 1,400 k-points) to 3.7 min (30 atoms, 98 k-points, cell with vacuum) on 16 vCPUs, summing to 9.3 min.", "r²SCAN single point, 4 runs: from 27 s (5 atoms, 14×14×14 k-mesh) to 2.1 min (5 atoms, 2,548 k-points) on 4 vCPUs (Intel Xeon), summing to 6.1 min.", "Together these used 5.3 vCPU-hours.", "These runs were for 5 cuts of its faces together."]}}